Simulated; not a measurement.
{"material": "amorphous Ga₇₈Zn₂₂ oxide", "family": "amorphous oxide semiconductors", "design": {"base": "Ga", "second": "Zn", "second_percent": 22, "third": null, "third_percent": 0, "fourth": null, "fourth_percent": 0}, "nominal_atomic_percent": {"Ga": 32.64, "O": 58.16, "Zn": 9.21}, "method": "One cell of this glass, which learned potentials quenched from the melt and DFT then relaxed. One cell's values scatter about the glass's. Springs kept the hot anions from pairing. So fast a quench leaves more disorder than a real glass has, and the composition may really crystallise or unmix. VASP then calculated the cells in r²SCAN+rVV10 at one k-point, without spin. A cell counts as relaxed if no force is over 0.15 eV/Å. A learned potential proposes how the ions follow a strain or a field, and directions in which it slides are pinned. That can leave one cell's modulus a fifth too high. The moduli are Voigt's averages, an upper bound. Neighbours are counted within 1.32 times the cation's usual distance to its three nearest anions, and their means are over the cations. The mean bond length averages each kind of bond's median. The formation energy is from the elements' crystals and molecules, whose runs had their own cutoff and k-meshes, with no correction. The electrons' responses are plain r²SCAN's. The spectrum is of independent electrons on a finer mesh, with the empty bands raised by HSE06's shift. Tauc's line is fitted where α is 30,000 to 200,000 per cm, and no gap is given where it ends well below the cells' lowest transitions. The index is at 633 nm, from ε∞ in a finite field, with that spectrum's dispersion.", "check_against_measurements": {"summary": "Against measurements on dense films and bulk glasses of oxides and oxynitrides, this method's mean error, and its root-mean-square error in a change, were: density 1% low and 5% (45 cases); Young's modulus 18% low and 21% (29 cases); index 1% high and 3% (34 cases); dielectric constant κ 3% low and 37% (76 cases); Tauc gap 13% low and 23% (31 cases, and 1 with no value). Over amorphous materials of all sorts, they were 1% high and 2% for 50 bond lengths, and 1% high and 13% for 53 coordination numbers. No formation energy or thermal conductivity was compared.", "properties": {"density": {"bar": "met", "least_change_taken_as_resolved": "12%"}, "Young's modulus": {"bar": "missed, with an error in a change of 21% (23% among films), against a bar of 11% and 64% for predicting no change", "least_change_taken_as_resolved": "26%"}, "refractive index": {"bar": "missed, with an error in a change of 4.1% among films, against a bar of 3.5% and 19% for predicting no change", "least_change_taken_as_resolved": "7%"}, "dielectric constant κ": {"bar": "missed, with an error in a change of 37% (45% among films), against a bar of 15% and 90% for predicting no change", "least_change_taken_as_resolved": "57%"}, "mean bond length": {"bar": "missed, with an error in a change of 2.7% among films, against a bar of 2% and 22% for predicting no change", "least_change_taken_as_resolved": "4%"}, "mean coordination number": {"bar": "missed, with an error in a change of 13% (15% among films), against a bar of 10% and 69% for predicting no change", "least_change_taken_as_resolved": "17%"}}}, "atoms_in_the_cell": {"Ga": 32, "O": 57, "Zn": 9}, "density_g_per_cm3": 5.314, "youngs_modulus_gpa": 107.879, "mean_coordination": 4.439, "mean_bond_length_angstrom": 1.901, "formation_energy_ev_per_atom": -1.934, "static_dielectric_constant": 11.1, "refractive_index": 1.909, "bulk_modulus_gpa": 108.365, "shear_modulus_gpa": 40.432, "electronic_dielectric_constant": 3.53, "hse06_gap_between_levels_at_gamma_ev": 3.21, "failures": [], "structure_from_the_learned_potential": {"cubic_cell_side_angstrom": 10.54, "positions_angstrom": {"Ga": [[5.727, 2.957, 1.537], [4.576, 0.382, 5.079], [0.596, 1.455, 1.522], [0.997, 9.049, 0.472], [6.956, 8.29, 9.452], [1.364, 8.822, 7.983], [3.897, 4.024, 4.852], [9.874, 10.453, 5.538], [2.035, 1.453, 4.565], [2.791, 3.311, 1.878], [3.481, 0.734, 0.601], [7.322, 0.288, 4.231], [6.051, 5.714, 6.976], [7.198, 2.06, 9.162], [9.821, 7.796, 4.113], [4.92, 5.678, 1.922], [7.745, 6.733, 1.827], [1.037, 6.393, 9.595], [1.358, 1.239, 7.631], [9.786, 3.612, 8.885], [9.136, 10.054, 8.705], [10.246, 4.557, 1.383], [7.53, 8.157, 6.236], [4.284, 0.947, 8.129], [3.938, 8.359, 10.453], [9.666, 2.942, 5.668], [5.028, 8.447, 2.949], [2.272, 3.245, 9.359], [6.96, 5.219, 9.668], [6.408, 2.794, 6.203], [2.126, 8.509, 4.644], [9.39, 5.955, 7.047]], "O": [[0.087, 10.263, 1.563], [3.653, 2.203, 4.999], [4.245, 1.891, 1.876], [6.908, 3.099, 2.93], [0.312, 6.879, 7.828], [8.692, 1.275, 8.521], [4.051, 4.39, 2.967], [5.287, 8.988, 1.198], [3.768, 6.635, 0.823], [6.099, 6.806, 2.776], [2.825, 10.314, 4.608], [10.473, 10.136, 7.228], [2.214, 5.112, 8.697], [0.772, 1.748, 5.902], [5.953, 4.652, 0.767], [2.44, 4.936, 5.407], [5.381, 4.376, 5.876], [10.086, 4.227, 7.134], [8.223, 9.465, 5.167], [1.422, 4.738, 2.114], [7.434, 6.82, 10.522], [0.794, 7.233, 0.779], [0.621, 2.433, 8.879], [5.899, 2.165, 7.879], [7.887, 9.655, 10.341], [5.164, 8.197, 9.042], [5.843, 7.398, 6.248], [8.763, 8.025, 2.623], [8.748, 5.26, 2.182], [4.72, 0.451, 9.847], [0.081, 9.205, 9.454], [4.788, 10.305, 6.815], [7.91, 3.716, 5.792], [2.403, 10.376, 8.138], [3.027, 2.306, 7.951], [1.617, 2.131, 2.935], [7.718, 5.976, 7.837], [3.348, 7.787, 3.374], [3.361, 3.874, 0.178], [8.873, 6.942, 5.532], [8.973, 1.333, 4.838], [2.427, 7.774, 9.251], [10.405, 4.949, 10.098], [10.022, 3.96, 4.2], [2.492, 7.98, 6.467], [6.148, 1.418, 5.067], [1.991, 1.792, 0.377], [5.408, 5.284, 8.647], [0.924, 6.954, 3.926], [8.019, 3.735, 9.399], [0.341, 9.297, 4.517], [7.937, 8.77, 7.937], [7.65, 0.319, 2.423], [2.744, 9.57, 0.787], [5.643, 9.713, 4.078], [9.846, 2.712, 1.233], [6.776, 1.866, 0.403]], "Zn": [[1.017, 4.999, 4.136], [3.872, 5.492, 9.717], [4.364, 8.469, 7.2], [2.034, 6.007, 6.925], [6.306, 0.003, 0.748], [8.225, 2.101, 1.949], [8.827, 9.605, 1.551], [8.116, 4.267, 3.838], [2.085, 6.733, 2.169]]}}, "structure_relaxed_by_dft": {"cubic_cell_side_angstrom": 10.526, "positions_angstrom": {"Ga": [[5.712, 2.967, 1.545], [4.58, 0.382, 5.072], [0.593, 1.451, 1.53], [0.99, 9.034, 0.487], [6.953, 8.285, 9.422], [1.364, 8.795, 7.968], [3.892, 4.01, 4.846], [9.872, 10.461, 5.528], [2.027, 1.432, 4.564], [2.788, 3.301, 1.876], [3.478, 0.725, 0.61], [7.322, 0.297, 4.213], [6.043, 5.709, 6.96], [7.172, 2.062, 9.142], [9.796, 7.812, 4.108], [4.909, 5.677, 1.93], [7.734, 6.724, 1.824], [1.023, 6.387, 9.589], [1.35, 1.222, 7.633], [9.766, 3.596, 8.878], [9.125, 10.054, 8.687], [10.231, 4.554, 1.386], [7.511, 8.151, 6.206], [4.274, 0.931, 8.114], [3.935, 8.347, 10.44], [9.661, 2.949, 5.668], [5.036, 8.423, 2.952], [2.273, 3.236, 9.342], [6.948, 5.224, 9.652], [6.404, 2.795, 6.201], [2.125, 8.479, 4.64], [9.377, 5.952, 7.039]], "O": [[0.082, 10.244, 1.584], [3.645, 2.187, 5.003], [4.242, 1.875, 1.889], [6.895, 3.104, 2.939], [0.31, 6.888, 7.817], [8.661, 1.29, 8.453], [4.049, 4.376, 2.967], [5.297, 8.964, 1.196], [3.757, 6.629, 0.826], [6.102, 6.792, 2.793], [2.828, 10.283, 4.608], [10.474, 10.124, 7.222], [2.202, 5.096, 8.695], [0.756, 1.737, 5.896], [5.956, 4.666, 0.768], [2.432, 4.919, 5.409], [5.381, 4.374, 5.852], [10.099, 4.23, 7.128], [8.238, 9.447, 5.135], [1.43, 4.732, 2.107], [7.447, 6.827, 10.503], [0.777, 7.215, 0.794], [0.609, 2.408, 8.882], [5.861, 2.171, 7.871], [7.874, 9.675, 10.302], [5.157, 8.173, 9.022], [5.822, 7.391, 6.217], [8.75, 8.026, 2.606], [8.73, 5.247, 2.186], [4.718, 0.431, 9.839], [0.077, 9.19, 9.448], [4.802, 10.277, 6.806], [7.909, 3.734, 5.812], [2.415, 10.347, 8.138], [3.016, 2.297, 7.927], [1.609, 2.131, 2.942], [7.705, 5.983, 7.838], [3.358, 7.753, 3.378], [3.38, 3.862, 0.176], [8.856, 6.92, 5.512], [8.954, 1.348, 4.821], [2.425, 7.756, 9.251], [10.379, 4.945, 10.084], [10.017, 3.953, 4.187], [2.489, 7.952, 6.465], [6.149, 1.425, 5.059], [1.99, 1.789, 0.377], [5.39, 5.264, 8.626], [0.919, 6.951, 3.925], [7.997, 3.733, 9.382], [0.355, 9.302, 4.51], [7.928, 8.77, 7.902], [7.633, 0.328, 2.4], [2.739, 9.55, 0.81], [5.652, 9.697, 4.074], [9.834, 2.71, 1.212], [6.762, 1.88, 0.403]], "Zn": [[1.019, 5.0, 4.13], [3.867, 5.491, 9.704], [4.352, 8.447, 7.186], [2.029, 5.982, 6.925], [6.285, 0.016, 0.752], [8.209, 2.115, 1.931], [8.802, 9.597, 1.521], [8.105, 4.265, 3.849], [2.083, 6.72, 2.17]]}}, "run_times": ["melt and quench on the learned potential PET-MAD-S 1.6 (with VASP's single points, to correct its pressure), 6 runs (98 atoms): 2,209 to 4,797 s each on 16 vCPUs (AMD EPYC, Intel Xeon).", "r²SCAN+rVV10 relaxation in VASP, 6 runs (98 atoms): 593 to 2,502 s each on 16 vCPUs (AMD EPYC, Intel Xeon).", "r²SCAN response to a field in VASP, 4 runs (98 atoms): 1,308 to 2,174 s each on 16 vCPUs (Intel Xeon).", "r²SCAN response to a field in VASP (again, by damped steps, as the Born charges had missed their sum rule) (98 atoms): 4,271 s on 16 vCPUs (AMD EPYC).", "r²SCAN+rVV10 force constants in VASP, 4 runs (98 atoms): 1,142 to 1,398 s each on 16 vCPUs (AMD EPYC, Intel Xeon).", "r²SCAN+rVV10 elastic constants in VASP, 6 runs (98 atoms): 1,783 to 3,268 s each on 16 vCPUs (AMD EPYC, Intel Xeon).", "HSE06 levels in VASP, 4 runs (98 atoms): 398 to 464 s each on 16 vCPUs (AMD EPYC, Intel Xeon).", "r²SCAN optical spectrum in VASP, 4 runs (98 atoms): 1,071 to 2,852 s each on 16 vCPUs (AMD EPYC, Intel Xeon)."]}